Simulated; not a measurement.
{"formula": "CuCrO2", "space_group": "R-3m", "property": "relaxed structure and ground state", "method": {"name": "revPBE+D3", "program": "dft", "in_general": "The crystal is relaxed with density functional theory in a plane-wave PAW code, using revPBE+D3, with spin. That is revPBE, a GGA functional, with the D3(BJ) correction for dispersion forces. DFT starts from a learned potential's guess (PET-MAD or PET-OMat) where that lies near the starting structure, and from the starting structure too where the guess goes far. A few collinear magnetic orders are tried wherever a moment survives, and the relaxation keeps the starting symmetry unless such an order lowers it. All this is at 0 K, for perfectly ordered crystals, without zero-point energy, spin–orbit coupling or a Hubbard U."}, "caution": "Some of these results are doubtful; see the notes after them.", "values": {"volume_Å3_per_atom": 10.7, "density_g_per_cm3": 5.72, "formation_energy_eV_per_atom": -1.281, "band_gap_eV": 1.36, "least_direct_gap_eV": 1.58, "magnetic_order": "antiferromagnetic", "net_spin_moment_μB_per_formula_unit": 0.0, "largest_atomic_spin_moment_μB": 2.3}, "structure": {"cell": {"a": 2.918, "c": 17.415}, "sites": [["Cu", "3a", 0, 0, 0], ["Cr", "3b", 0, 0, 0.5], ["O", "6c", 0, 0, 0.1065]], "relaxed_in": "revPBE+D3", "starting_structure": "a measured one from the Crystallography Open Database", "before_relaxation": {"space_group": "R-3m", "cell": {"a": 2.973, "c": 17.1}, "sites": [["Cu", "3a", 0, 0, 0], ["Cr", "3b", 0, 0, 0.5], ["O", "6c", 0, 0, 0.1079]]}}, "measured": ["Measured at an unlisted temperature: a = 2.973 Å and c = 17.100 Å (Zeitschrift für Kristallographie 211, 482, 1996; COD 8104066). The relaxed volume is 1.9% smaller. In the measured cell, the relaxed fractional coordinates put every atom within 0.03 Å of its measured place."], "notes_on_the_results": {"notes": ["Relaxed CuCrO₂: space group R-3m, 4 atoms in the primitive cell, 10.70 Å³ per atom, 5.72 g/cm³", "Neighbours: Cu has 2 O at 1.85 Å (180° apart) and 6 Cu at 2.92 Å. Cr has 6 O at 1.98 Å [CrO₆ octahedron, angles 85 to 95°]. O has 1 Cu at 1.85 Å and 3 Cr at 1.98 Å. The shortest Cr–Cr distance is 2.92 Å and Cu–Cr 3.36 Å.", "Formation energy: −1.281 eV per atom, from fcc Cu (space group Fm-3m), antiferromagnetic bcc Cr (space group Im-3m) and O₂ molecules.", "Magnetism: antiferromagnetic, with no net moment. Spins are opposed in 2/3 of the Cr–Cr pairs at 2.92 Å. The spins form (110) layers 1.5 Å apart, two up and two down. The moments within atomic spheres, whose radii are about 0.4 of each atom's shortest bond and so grow with it, are Cr ±2.30 μB.", "This is the lowest state found from ten collinear starts. On the structure relaxed from parallel spins, rougher runs with fewer k-points give the states these energies in meV per Cr, by the share of Cr–Cr pairs that are opposed: this order (2/3 at 2.97 Å, 1/3 at 5.15 Å, 2/3 at 5.94 Å and 1/3 at 5.97 Å), −36; 2/3 at 2.97 Å, 1/3 at 5.15 Å, 2/3 at 5.94 Å and half at 5.97 Å, −35; 2/3 at 2.97 Å, 1/3 at 5.15 Å, 2/3 at 5.94 Å and 2/3 at 5.97 Å, −35; 2/3 at 2.97 Å, 2/3 at 5.15 Å, none at 5.94 Å and 2/3 at 5.97 Å, −33; parallel, 0. With each relaxed and with the full k-points, this state lies 62 meV per Cr below parallel spins. The list leaves out further states, from −33 up.", "By our own fit to the orders' energies, the Cr–Cr pairs at 2.97 Å favour opposed spins, yet this order has 1/3 of them parallel. So a non-collinear order, which this search leaves out, is likely to be lower on the undistorted crystal, although this order's distortion can make up for that.", "This order strains the crystal by up to 0.8% and shifts atoms by up to 0.04 Å, which is averaged out in the structure above.", "Band gap (revPBE+D3): 1.36 eV, indirect. The least direct gap is 1.58 eV. That is in the zone of the magnetic cell, which is 4 times as large as the crystal's primitive cell and folds its bands."]}, "run_times": {"this_calculation": ["revPBE+D3 single point, 15 runs: from 1 s (4 atoms, 196 k-points, light settings) to 13 s (16 atoms, 64 k-points, spin-polarised, light settings) on 4 vCPUs, summing to 76 s.", "revPBE+D3 single point, 2 runs (spin-polarised): 7 s (8 atoms, 800 k-points) and 17 s (16 atoms, 400 k-points) on 16 vCPUs (AMD EPYC).", "revPBE+D3 relaxation, 2 runs (spin-polarised): 7 s (4 atoms, 256 k-points, 6 steps) and 14 s (8 atoms, 100 k-points, 7 steps) on 4 vCPUs (AMD EPYC).", "revPBE+D3 relaxation (16 atoms, 60 k-points, spin-polarised, 7 steps): 27 s on 16 vCPUs (AMD EPYC).", "revPBE+D3 single point with band energies, 2 runs (16 atoms, 400 k-points, spin-polarised): 18 s (bands at 48 k-points) and 29 s (bands at 117 k-points) on 16 vCPUs (AMD EPYC).", "s-dftd3, D3 dispersion energies at several volumes (4 atoms): 1 s on 4 vCPUs (Intel Xeon).", "Together these used 33 vCPU-minutes."]}}